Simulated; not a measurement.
{"formula": "Cs2In3Cl5", "space_group": "C2/m", "property": "effective masses", "method": {"name": "r²SCAN+rVV10 without spin–orbit coupling or phonons, as the bare bands' conductivity masses, averaged over each edge's carriers at 300 K", "program": "The DFT code and BoltzTraP2 26.3.1", "known_error": "In our tests against HSE06 with spin–orbit coupling, r²SCAN's mean masses were 8% off for the electrons of 12 semiconductors and 13% off for the holes of nine, which were mostly too light."}, "notes": ["A carrier's mass is the harmonic mean over directions.", "The distance to the next band is the least at one k-point, among the states within 0.1 eV of the edge.", "Coordinates of k are in the reciprocal axes of the conventional cell.", "The remaining notes are on the crystal's structure and ground state.", "The gap of a halide in r²SCAN+rVV10 is typically 25 to 35% too narrow, by our tests."], "caution": "Some of these results are doubtful; see the notes after them.", "structure": {"cell": {"a": 16.899, "b": 4.392, "c": 10.373, "beta": 119.79}, "sites": [["Cs", "4i", 0.1455, 0, 0.7621], ["In", "2a", 0, 0, 0], ["In", "4i", 0.3806, 0, 0.6633], ["Cl", "2d", 0, 0.5, 0.5], ["Cl", "4i", 0.2432, 0, 0.3599], ["Cl", "4i", 0.3742, 0, -0.0002]], "relaxed_in": "r²SCAN+rVV10", "starting_structure": "a calculated one from the Alexandria database"}, "values": {"electron_mass_mₑ": 1.1, "electron_masses_by_direction_mₑ": {"along b": 0.47, "at 10° from c": 2.2, "at 10° from the normal to the bc plane": 5.4}, "electron_density_of_states_mass_mₑ": 2.1, "effective_density_of_conduction_states_at_300_K_per_cm3": 7.6e+19, "conduction_bottom_at": "zone-boundary point k = (0.5, 0.5, 0)", "distance_to_the_next_conduction_band_eV": 1.36, "hole_mass_mₑ": 2.0, "hole_masses_by_direction_mₑ": {"along c": 0.93, "along b": 4.8, "normal to the bc plane": 5.0}, "hole_density_of_states_mass_mₑ": 3.8, "effective_density_of_valence_states_at_300_K_per_cm3": 1.9e+20, "valence_top_at": "near k = (0, 0.15, 0.5)", "distance_to_the_next_valence_band_eV": 0.4}, "ground_state": {"method": "r²SCAN+rVV10", "program": "dft", "energy_above_hull_meV_per_atom": 119, "magnetic_order": "none"}, "notes_on_the_results": {"notes": ["HSE06 puts the valence top at zone-boundary point k = (0, 0, 0.5), so the holes' masses may differ from these.", "The remaining notes are on the crystal's structure and ground state.", "The crystal's relaxation moved far from the starting structure."]}, "run_times": {"this_property": ["r²SCAN+rVV10 single point with band energies, 5 runs (10 atoms, 36 k-points): from 8 s (bands at 50 k-points) to 18 s (bands at 269 k-points) on 16 vCPUs (Intel Xeon), summing to 74 s.", "r²SCAN+rVV10 single point with band energies (10 atoms, 36 k-points, bands at 1 k-point): 12 s on 4 vCPUs (Intel Xeon).", "BoltzTraP2, band interpolation and Boltzmann transport (10 atoms, 3 bands, 558 irreducible k-points): 6 s on 4 vCPUs (AMD EPYC).", "Together these used 21 vCPU-minutes."]}}